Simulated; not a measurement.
{"material": "amorphous Zn₅₇In₂₉Mg₈Ga₆ oxide", "family": "amorphous oxide semiconductors", "design": {"base": "Zn", "second": "Ga", "second_percent": 6, "third": "In", "third_percent": 29, "fourth": "Mg", "fourth_percent": 8}, "nominal_atomic_percent": {"Ga": 2.76, "In": 13.33, "Mg": 3.68, "O": 54.02, "Zn": 26.21}, "method": "One cell of this glass, which learned potentials quenched from the melt and DFT then relaxed. One cell's values scatter about the glass's. Springs kept the hot anions from pairing. So fast a quench leaves more disorder than a real glass has, and the composition may really crystallise or unmix. VASP then calculated the cells in r²SCAN+rVV10 at one k-point, without spin. A cell counts as relaxed if no force is over 0.15 eV/Å. A learned potential proposes how the ions follow a strain or a field, and directions in which it slides are pinned. That can leave one cell's modulus a fifth too high. The moduli are Voigt's averages, an upper bound. Neighbours are counted within 1.32 times the cation's usual distance to its three nearest anions, and their means are over the cations. The mean bond length averages each kind of bond's median. The formation energy is from the elements' crystals and molecules, whose runs had their own cutoff and k-meshes, with no correction. The electrons' responses are plain r²SCAN's. ε∞ is from our DFT code, by perturbation theory on a 3×3×3 mesh, with the cells as VASP had relaxed them. The ions' part of κ is VASP's, with Born charges from a finite field at one k-point. The spectrum is VASP's, of independent electrons on a 3×3×3 mesh, with the empty bands raised by HSE06's shift. Tauc's line is fitted where α is 30,000 to 200,000 per cm, and no gap is given where it ends well below the cells' lowest transitions. The index is at 633 nm, from our DFT code's ε∞, with that spectrum's dispersion.", "check_against_measurements": {"summary": "Against measurements on dense films and bulk glasses of oxides and oxynitrides, this method's mean error, and its root-mean-square error in a change, were: density 1% low and 5% (45 cases); Young's modulus 18% low and 21% (29 cases); index 1% high and 3% (34 cases); dielectric constant κ 3% low and 37% (76 cases); Tauc gap 13% low and 23% (31 cases, and 1 with no value). Over amorphous materials of all sorts, they were 1% high and 2% for 50 bond lengths, and 1% high and 13% for 53 coordination numbers. No formation energy or thermal conductivity was compared. Those cases had ε∞ from VASP's finite field at one k-point, so the index and κ with our DFT code's ε∞ haven't been compared with measurements.", "properties": {"density": {"bar": "met", "least_change_taken_as_resolved": "12%"}, "Young's modulus": {"bar": "missed, with an error in a change of 21% (23% among films), against a bar of 11% and 64% for predicting no change", "least_change_taken_as_resolved": "26%"}, "refractive index": {"bar": "missed, with an error in a change of 4.1% among films, against a bar of 3.5% and 19% for predicting no change", "least_change_taken_as_resolved": "7%"}, "dielectric constant κ": {"bar": "missed, with an error in a change of 37% (45% among films), against a bar of 15% and 90% for predicting no change", "least_change_taken_as_resolved": "57%"}, "mean bond length": {"bar": "missed, with an error in a change of 2.7% among films, against a bar of 2% and 22% for predicting no change", "least_change_taken_as_resolved": "4%"}, "mean coordination number": {"bar": "missed, with an error in a change of 13% (15% among films), against a bar of 10% and 69% for predicting no change", "least_change_taken_as_resolved": "17%"}}}, "atoms_in_the_cell": {"Ga": 3, "In": 13, "Mg": 3, "O": 53, "Zn": 26}, "density_g_per_cm3": 5.79, "youngs_modulus_gpa": 100.062, "mean_coordination": 4.578, "mean_bond_length_angstrom": 2.039, "formation_energy_ev_per_atom": -1.714, "static_dielectric_constant": 13.19, "refractive_index": 2.127, "bulk_modulus_gpa": 96.855, "shear_modulus_gpa": 37.679, "electronic_dielectric_constant": 4.228, "hse06_gap_between_levels_at_gamma_ev": 2.429, "failures": [], "structure_from_the_learned_potential": {"cubic_cell_side_angstrom": 10.784, "positions_angstrom": {"Ga": [[0.998, 7.17, 8.507], [5.498, 10.594, 0.767], [9.971, 7.903, 0.41]], "In": [[8.702, 7.835, 8.225], [8.33, 9.877, 2.485], [3.549, 5.111, 8.918], [5.929, 2.506, 2.051], [7.882, 5.715, 5.684], [0.742, 10.347, 2.476], [3.376, 1.52, 6.916], [9.595, 2.59, 7.802], [0.148, 8.132, 5.43], [6.666, 7.457, 1.246], [4.629, 3.976, 4.598], [1.488, 2.819, 10.222], [9.708, 4.795, 10.298]], "Mg": [[6.754, 3.584, 7.657], [5.252, 6.91, 3.835], [10.219, 10.608, 10.423]], "O": [[7.207, 9.415, 7.461], [5.235, 6.544, 10.691], [5.423, 8.423, 2.678], [0.383, 8.617, 7.503], [7.944, 5.797, 0.403], [4.283, 0.577, 8.537], [2.656, 9.91, 3.05], [0.319, 3.097, 5.947], [10.285, 9.674, 4.096], [7.35, 6.239, 8.039], [4.913, 0.643, 2.351], [3.085, 1.694, 0.197], [4.125, 3.515, 2.448], [4.08, 9.558, 0.093], [1.281, 1.618, 2.924], [8.472, 3.756, 6.348], [5.356, 3.994, 9.091], [3.089, 2.897, 5.421], [7.007, 9.609, 0.851], [1.081, 0.478, 9.363], [9.153, 8.954, 9.902], [0.41, 6.44, 4.217], [8.751, 5.115, 3.787], [0.204, 3.749, 8.8], [2.279, 8.161, 5.277], [9.176, 2.064, 4.032], [9.049, 1.12, 9.434], [2.816, 3.095, 8.332], [5.939, 4.667, 6.147], [2.71, 4.679, 10.777], [7.503, 10.378, 4.348], [1.788, 0.4, 6.066], [3.019, 6.798, 2.016], [6.012, 1.494, 0.05], [8.768, 7.878, 2.016], [4.582, 10.742, 5.71], [4.236, 6.973, 8.003], [0.506, 9.166, 0.777], [8.986, 7.551, 6.078], [6.909, 1.603, 7.125], [8.143, 3.701, 9.191], [9.678, 0.384, 1.571], [10.616, 3.258, 0.69], [1.881, 5.837, 7.491], [5.962, 5.598, 2.54], [6.421, 7.276, 5.317], [10.659, 6.249, 1.013], [3.782, 5.925, 4.718], [10.179, 6.568, 9.179], [7.868, 2.982, 1.514], [2.217, 7.409, 9.83], [9.746, 0.61, 6.872], [6.045, 2.381, 4.174]], "Zn": [[7.689, 4.821, 2.141], [3.058, 1.795, 2.164], [3.642, 8.693, 1.984], [5.737, 6.547, 6.997], [5.724, 10.743, 7.321], [7.463, 8.863, 5.559], [6.685, 5.364, 9.742], [5.624, 0.326, 4.151], [8.185, 0.159, 8.053], [7.85, 2.201, 10.455], [9.906, 6.437, 2.843], [7.55, 2.243, 5.319], [4.241, 5.286, 1.394], [1.42, 4.008, 7.163], [1.752, 6.329, 0.61], [3.126, 6.847, 6.358], [2.222, 6.655, 3.752], [9.539, 0.432, 4.981], [0.658, 10.593, 7.577], [4.105, 7.883, 9.809], [9.772, 2.276, 2.121], [2.818, 10.746, 9.954], [2.932, 9.941, 4.966], [1.419, 1.977, 4.792], [4.58, 2.26, 9.682], [9.844, 3.798, 4.732]]}}, "structure_relaxed_by_dft": {"cubic_cell_side_angstrom": 10.743, "positions_angstrom": {"Ga": [[0.996, 7.152, 8.481], [5.483, 10.555, 0.739], [9.926, 7.86, 0.394]], "In": [[8.665, 7.812, 8.187], [8.281, 9.845, 2.466], [3.548, 5.106, 8.885], [5.907, 2.499, 2.039], [7.841, 5.689, 5.668], [0.726, 10.31, 2.451], [3.372, 1.507, 6.886], [9.575, 2.587, 7.767], [0.147, 8.083, 5.4], [6.632, 7.423, 1.243], [4.621, 3.962, 4.568], [1.491, 2.8, 10.182], [9.674, 4.772, 10.268]], "Mg": [[6.725, 3.555, 7.626], [5.214, 6.892, 3.823], [10.176, 10.57, 10.375]], "O": [[7.176, 9.357, 7.448], [5.211, 6.506, 10.646], [5.412, 8.409, 2.678], [0.374, 8.588, 7.467], [7.92, 5.799, 0.402], [4.252, 0.552, 8.514], [2.663, 9.956, 3.004], [0.313, 3.08, 5.936], [10.249, 9.61, 4.06], [7.33, 6.212, 8.005], [4.915, 0.636, 2.337], [3.074, 1.67, 0.211], [4.099, 3.487, 2.439], [4.058, 9.514, 0.09], [1.227, 1.625, 2.897], [8.436, 3.739, 6.334], [5.338, 3.985, 9.052], [3.085, 2.874, 5.387], [6.987, 9.553, 0.815], [1.065, 0.503, 9.328], [9.106, 8.937, 9.852], [0.4, 6.342, 4.243], [8.7, 5.102, 3.778], [0.218, 3.751, 8.769], [2.265, 8.13, 5.204], [9.148, 2.056, 4.02], [9.033, 1.128, 9.388], [2.826, 3.084, 8.299], [5.908, 4.646, 6.133], [2.701, 4.662, 10.731], [7.488, 10.357, 4.335], [1.775, 0.403, 6.038], [3.019, 6.782, 2.017], [5.997, 1.497, 0.035], [8.733, 7.851, 2.02], [4.561, 10.682, 5.697], [4.209, 6.983, 7.967], [0.516, 9.125, 0.76], [8.953, 7.518, 6.048], [6.866, 1.58, 7.106], [8.113, 3.695, 9.159], [9.628, 0.382, 1.551], [10.588, 3.252, 0.692], [1.879, 5.825, 7.459], [5.929, 5.571, 2.541], [6.385, 7.253, 5.297], [10.62, 6.21, 1.029], [3.766, 5.891, 4.71], [10.132, 6.557, 9.173], [7.844, 2.971, 1.512], [2.212, 7.392, 9.805], [9.692, 0.605, 6.836], [6.024, 2.372, 4.16]], "Zn": [[7.668, 4.804, 2.132], [3.046, 1.731, 2.182], [3.621, 8.677, 1.978], [5.712, 6.53, 6.982], [5.686, 10.651, 7.321], [7.433, 8.834, 5.526], [6.678, 5.328, 9.704], [5.6, 0.316, 4.139], [8.142, 0.164, 8.025], [7.833, 2.191, 10.421], [9.868, 6.423, 2.849], [7.528, 2.218, 5.3], [4.217, 5.243, 1.383], [1.426, 4.001, 7.124], [1.747, 6.312, 0.62], [3.113, 6.848, 6.322], [2.202, 6.578, 3.733], [9.508, 0.414, 4.951], [0.646, 10.563, 7.542], [4.1, 7.865, 9.77], [9.772, 2.269, 2.129], [2.792, 10.692, 9.919], [2.915, 9.913, 4.928], [1.406, 1.978, 4.762], [4.553, 2.256, 9.643], [9.805, 3.798, 4.716]]}}, "run_times": ["r²SCAN response to a field in our DFT code, 4 runs (98 to 100 atoms): 27 to 28 s each on one H100."]}